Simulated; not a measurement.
{"formula": "K3BiPu3S8", "space_group": "R-3m", "property": "band gap", "method": {"name": "HSE06, without phonons or spin–orbit coupling", "program": "dft"}, "notes": ["HSE06 exaggerates a metal's splitting of the spins, and can make a half-metal of one that really has no such gap, or no moments.", "The calculation keeps the crystal's symmetry, so it could miss a gap that needs orbitals or charges to order, or atoms to pair.", "The remaining notes are on the crystal's structure and ground state.", "A partly filled 5f shell has several states in r²SCAN, and a calculation can end in one that is up to 0.1 eV per atom above the lowest, with another gap and another ranking of the magnetic orders.", "r²SCAN+rVV10 can give a metal moments that are too large, or that the real one lacks, and can choose the wrong order."], "caution": "Some of these results are doubtful; see the notes after them.", "structure": {"cell": {"a": 8.174, "c": 21.794}, "sites": [["K", "9d", 0.5, 0, 0.5], ["Bi", "3a", 0, 0, 0], ["Pu", "9e", 0.5, 0, 0], ["S", "6c", 0, 0, 0.2648], ["S", "18h", 0.1639, 0.8361, 0.5994]], "relaxed_in": "r²SCAN+rVV10", "starting_structure": "a calculated one from the Alexandria database"}, "values": {"band_gap_eV": 0.0, "gap_of_one_spin_eV": 3.38}, "ground_state": {"method": "r²SCAN+rVV10", "program": "dft", "energy_above_hull_meV_per_atom": 8, "band_gap_eV": 0.0, "band_gap_with_spin_orbit_eV": 0.0, "magnetic_order": "ferromagnetic", "kind_of_order_is_decided_in_this_method": false}, "notes_on_the_results": {"notes": ["It is a half-metal in HSE06: the minority spin has a gap of 3.38 eV, with the Fermi level about 0.6 eV above the gap's lower edge.", "In r²SCAN+rVV10 it is a half-metal too.", "The remaining notes are on the crystal's structure and ground state.", "The ground state's moments on plutonium are the spins alone, without the orbital moments that spin–orbit coupling brings. The real moments on plutonium, and their order, may be quite different, or they may vanish.", "The magnetic order is undecided, since the lowest states are too close to rank with confidence.", "The ground state's Fermi level lies less than 0.1 eV below a gap of about 0.4 eV, with 1 hole between them for every 15 atoms. r²SCAN puts the filled 5f levels of plutonium too high and the empty ones too low, which can close a gap, and then makes its magnetic order unreliable.", "Spin–orbit coupling takes the ground state's density of states at the Fermi level from 0.59 to 0.73 per eV per atom."], "on_the_method": {"known_error": "In our tests HSE06 and r²SCAN disagreed on which magnets are half-metals, as on Co₂MnSi and Co₂FeSi, and we have no test of one spin's gap against measurement."}}, "run_times": {"this_property": ["HSE06 single point with band energies (15 atoms, 50 k-points, bands at 5 k-points, spin-polarised): 15 min on 16 vCPUs (Intel Xeon).", "HSE06 single point with band energies (15 atoms, 50 k-points, bands at 5 k-points, spin-polarised): 12 min on 32 vCPUs (Intel Xeon).", "PBEsol+U single point, 3 runs (15 atoms, 9 k-points, spin-polarised): 17 to 38 s each on 4 vCPUs (Intel Xeon), summing to 82 s.", "PBEsol+U search for the lowest filling of the orbitals (15 atoms, 9 k-points, spin-polarised, light settings): 41 s on 4 vCPUs (Intel Xeon).", "Together these used 10 vCPU-hours."]}}